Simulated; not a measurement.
{"step": "RhCl(CO)2* → Rh(CO)2* + Cl*", "covered_by": "C2H5*, 5 in the cell, or 5.0 a nm²", "face": "Rh(111)", "about": "Part of a network of reactions for the thermal atomic layer deposition of Rh on itself. The slab was cut from the crystal at rev-vdW-DF2's lattice (a = 3.811 Å), and is 6.6 Å thick, with its lowest 50% of atoms held. In rev-vdW-DF2's tests of this slab with Cl, CO and an adatom, a finer k-mesh than the energies' moved an energy of adsorption by up to 0.01 eV (0.6%), a wider cell (where the site was the same) by 0.04 eV (2.1%), and more held layers by 0.06 eV (3.0%), where the percentages are of those energies' mean size. The clean slab has no moment in rev-vdW-DF2, but r²SCAN+rVV10 has a magnetic state that is 3 meV an atom lower, which isn't used.", "method": "Plane-wave PAW DFT in our DFT code. rev-vdW-DF2 made the structures and vibrations, from starts that learned potentials proposed, and r²SCAN+rVV10, optB88-vdW and RPBE are single points on those structures. optB88-vdW is close kin to rev-vdW-DF2, so their agreement shows little. RPBE has no dispersion, so it binds large fragments too weakly, to the slab and to each other. A star marks what is adsorbed. Energies are electronic, with no zero-point energy unless they say so. PET-MAD ran with D3 dispersion. The slab is Rh64, with its lowest 32 atoms held, in a cell of 1.01 nm² by 25 Å, with a dipole correction. Its k-mesh is 2×2 shifted for structures and 3×3 shifted for energies, which are extrapolated from a Gaussian smearing of 0.2 eV. Each energy had a search for lower electronic states. rev-vdW-DF2's also tested for a magnet, and the other methods have spin only where it found one. In a bond or a structure the slab's atoms are marked (s) and the layer's (l), and z is from the slab's highest atom under the layer alone. Atoms count as bonded within 1.22 times the sum of their covalent radii plus 0.1 Å, and hollows of different stacking aren't told apart. Wavenumbers are with the slab held still, so by the reduced mass the stretch of a bond to one of its atoms is too low, by up to about half where that atom is much the lighter. The layer is held still too, so the stretch of a heavy atom's bond to one of its light atoms can be several times too low. The layer's copies are spectators, and whatever the equation names is added to them. Every structure has that same count, which stay whole on the slab but are arranged anew, and its energy is taken against the layer alone, as its own search arranged it, which needn't be the lowest way. What is added can squeeze the spectators into the rest of a small cell, which can cost more than on a wide face at this coverage. Only a metal atom that is added, bare or in a complex, may bond to spectators, and not if one of its ligands is their like. Any other bond to one counts as another species, and so as another step. Whether such a layer would form, or last at a process's temperature, isn't tested here. Each reactant and product is at its lowest found, in a cell of its own with the whole layer. But RhCl(CO)2* was sought by landing the free molecule, so a lower form may lie behind a barrier. A path may pass through such a form, and the values still count from the given one.", "the_layer_alone_in_rev-vdW-DF2": {"copies_by_their_bonds": {"C to 1 Rh": 5}}, "search": "The learned potential PET-MAD began 18 scans and 40 guesses with the bonds half made, tried tops in 64 further arrangements of the spectators, and refined the lowest. DFT tried 3 of its lowest paths, and a lower one may exist. Moves between sites, of the spectators too, are taken to be faster than the step.", "known_errors": ["Against 15 barriers of small molecules on Ru, Rh, Ir and NiAl, derived from measurements (three are those of functionals that match molecular beams, one of them RPBE), the mean absolute error was 0.41 eV (46% of the mean size) in rev-vdW-DF2, 0.50 (55%) in r²SCAN+rVV10, 0.35 (39%) in optB88-vdW and 0.16 (18%) in RPBE. On average rev-vdW-DF2 put the 7 from the gas 0.56 eV (77%) too low, the 5 splittings on the surface 0.29 eV (31%) too low and the 3 recombinations 0.28 eV (22%) too high. In rev-vdW-DF2, 29 differences between them of over 0.2 eV (0.87 on average) were 58% off, and 86% had the right sign. So rev-vdW-DF2 missed our pass mark (0.2 eV and 25%, with differences under 50% off and 85% right in sign). RPBE met it. Trends between faces are barely tested. No measured case had a halogen, a precursor or a large ligand, or was on Mo or a silicide.", "In all 26 whole reactions that were checked against tabulated enthalpies (of metal halides, carbonyls and RuO₄), all four methods put the way from the gaseous precursor to the film too far uphill, by a mean 1.6 to 1.9 eV a molecule (47% to 57% of the mean size). Their spread doesn't show this error, and how it's shared among the steps is unknown.", "That check is of clean faces. Among spectators only two values were checked, water's binding among O on Ru and CO's barrier to burning among O on Rh (with 0.44 of a layer, against the measured 0.5), and the mean absolute error was 0.18 eV (20% of the mean size) in rev-vdW-DF2, 0.33 (37%) in r²SCAN+rVV10, 0.18 (21%) in optB88-vdW and 0.27 (30%) in RPBE. These are too few for a pass.", "A lower arrangement may exist. A fragment that is no step's reactant has seldom had such a start.", "Of 161 random states and tops on covered faces, a search twice as long from another seed found one lower by over 0.1 eV for 29 (18%), by 1.12 eV at most, and only a higher one for 25. It found one for 1 of the 2 that had none.", "In 14 random cases with no spin in the narrower cells, VASP's r²SCAN+rVV10 gave the saddles' heights over their two ends within 0.008 eV of this program's on average (1.0% of their mean size), and 0.04 eV at worst."], "outcome": "The top is a saddle that was converged on DFT's forces, with a negative curvature along its mode. DFT relaxations from its two sides gave the structures before and after it. Those could stop at 0.05 eV/Å, so either may be a shelf and no true minimum.", "top_above_the_reactants_eV": {"covered": {"rev-vdW-DF2": 0.14, "r²SCAN+rVV10": 0.15, "optB88-vdW": 0.16, "RPBE": 0.12, "range": "0.04 eV, 28% of their mean size (0.02 eV without RPBE)"}, "clean": {"rev-vdW-DF2": 0.23, "r²SCAN+rVV10": 0.25, "optB88-vdW": 0.24, "RPBE": 0.19}}, "top_above_the_free_molecule_eV": {"covered": {"rev-vdW-DF2": -2.2, "r²SCAN+rVV10": -2.69, "optB88-vdW": -2.08, "RPBE": 0.16, "range": "2.85 eV, 160% of their mean size (0.61 eV without RPBE)", "signs": "differ, but only by RPBE's"}, "clean": {"rev-vdW-DF2": -3.34, "r²SCAN+rVV10": -3.88, "optB88-vdW": -3.3, "RPBE": -1.73}}, "rise_of_the_top_from_the_clean_face_eV": {"rev-vdW-DF2": 1.14, "r²SCAN+rVV10": 1.19, "optB88-vdW": 1.22, "RPBE": 1.89, "range": "0.75 eV, 55% of their mean size (0.08 eV without RPBE)", "signs": "agree"}, "entrance": "PET-MAD pressed the molecule through the layer onto the slab and lifted it off in several ways, and DFT relaxed only the highest point of the lowest one or two, with the height of its centre held and springs that keep its bonds from stretching far, which can raise it. A point whose layer then moved by over 0.8 Å is passed over, so the easiest way in may be lower. It lay 5.7 Å from the slab, and at -0.15 eV against the free molecule in rev-vdW-DF2. So no clear barrier over the gas was seen, but the potential may hide one further in. The layer moved by up to 0.4 Å in that relaxation, so a point further in may lie higher.", "rates": {"about": "By transition-state theory, at kT/h over the highest in free energy of the top and the two sides, with no tunnelling, diffusion or count of equivalent paths. Where two fragments meet, a constant is per site, and is to be multiplied by both coverages. The adsorbate's atoms vibrate harmonically on a rigid slab, with imaginary modes and those under 50 cm⁻¹ raised to that, which understates the entropy of what is loosely bound. They leave out the layer's own vibrations and the entropy of its arrangements. The products apart have no energy here, so no rise to them is counted.", "°C": [200, 300, 400], "forward": {"rev-vdW-DF2_zero_point_change_to_the_top_eV": -0.02, "rev-vdW-DF2_prefactor_over_the_top_at_300_°C_per_s": "9.0e+12", "log10_rate_constant_per_s": {"rev-vdW-DF2": [11.7, 11.9, 12.1], "r²SCAN+rVV10": [11.5, 11.8, 12.0], "optB88-vdW": [11.4, 11.7, 11.9], "RPBE": [11.8, 12.0, 12.2], "range": [0.4, 0.3, 0.3], "range_without_RPBE": [0.3, 0.2, 0.2]}}, "from_the_gas": {"about": "Of an ideal gas that is trapped at every collision, and then either leaves or takes this step, on 15 sites a nm². It assumes a free way to where the path begins, which may be a ready hole in the layer, so the real chance may be orders of magnitude lower.", "collisions_per_site_and_s_at_10_Pa": [5800.0, 5300.0, 4900.0], "log10_chance_per_collision_if_the_way_in_is_free": {"rev-vdW-DF2": [0.0, 0.0, 0.0], "r²SCAN+rVV10": [0.0, 0.0, 0.0], "optB88-vdW": [0.0, 0.0, 0.0], "RPBE": [-8.1, -7.6, -7.3], "range": [8.1, 7.6, 7.3], "range_without_RPBE": [0.0, 0.0, 0.0]}}}, "in_rev-vdW-DF2": {"apart": {"RhCl(CO)2*": "Rh to 3 Rh; C to 1 Rh; Cl to 2 Rh"}, "along_the_path": {"before": {"eV_against_the_top_on_the_structures_mesh": -0.02, "parting_Rh1–Cl6_Å": 2.57, "bonded": "Rh to 3 Rh; C to 1 Rh; Cl to 1 Rh"}, "top": {"eV_against_the_top_on_the_structures_mesh": 0.0, "parting_Rh1–Cl6_Å": 2.85, "bonded": "Rh to 3 Rh; C to 1 Rh; Cl to 1 Rh"}, "after": {"eV_against_the_top_on_the_structures_mesh": -0.17, "parting_Rh1–Cl6_Å": 3.69, "bonded": "Rh to 3 Rh; C to 1 Rh; Cl to 3 Rh"}}, "at_the_top": {"bonds_to_the_slab_Å": {"Rh1–Rh(s)": [2.61, 2.65, 2.9], "C4–Rh(s)": [1.99], "Cl6–Rh(s)": [2.35]}, "own_bonds_Å": {"Rh1–C2": 1.88, "C2–O3": 1.16, "Rh1–C4": 1.95, "C4–O5": 1.19}, "bader_charge_e": -0.61, "bader_charges_e": {"Rh1": 0.32, "C2": 0.95, "O3": -1.11, "C4": 0.81, "O5": -1.12, "Cl6": -0.46}, "work_function_eV": {"the_layer_alone": 4.33, "with_it": 4.85}, "wavenumbers_cm-1": "29i 62 69 72 93 107 131 146 239 254 359 398 421 440 474 532 1727 1969", "to_the_nearest_spectators_Å": ["Rh1–H(l) 2.26", "O5–H(l) 2.37", "Cl6–H(l) 2.57"], "structure_Å": "Rh1 0.00 0.00 2.04; C2 -0.30 -0.76 3.74; O3 -0.50 -1.23 4.77; C4 -1.65 1.04 2.04; O5 -2.30 1.47 2.95; Cl6 2.09 -1.94 2.08; Rh(s) -1.81 1.10 0.06; Rh(s) -0.51 -1.24 -0.20; Rh(s) 0.88 1.11 -0.20; Rh(s) 2.24 -1.22 -0.15; H(l) 2.04 0.96 2.15; H(l) -4.06 -0.13 2.97; H(l) 1.57 -4.36 2.76"}}, "run_times": ["a search for a fragment's layers with the learned potential PET-MAD (141 atoms): 3,380 s on 16 vCPUs (AMD EPYC).", "anneals by molecular dynamics, and relaxations with a learned potential, and not DFT (99 atoms): 88 s on one shared H100.", "relaxations with a learned potential, and not DFT (99 atoms): 2 s on one shared H100.", "rev-vdW-DF2 relaxation of a slab in our DFT code, 5 runs (99 atoms): 61 to 155 s each on 16 vCPUs (AMD EPYC).", "rev-vdW-DF2 single point on a slab in our DFT code, with a search for lower electronic states, 3 runs (99 to 105 atoms): 55 to 367 s each on 16 vCPUs (AMD EPYC, Intel Xeon).", "a search for a fragment's poses with the learned potential PET-MAD (70 atoms): 605 s on 16 vCPUs (AMD EPYC).", "a search for a step's saddles with the learned potential PET-MAD, 2 runs (70 to 105 atoms): 454 to 1,856 s each on 16 vCPUs (AMD EPYC, Intel Xeon).", "a search for a fragment's poses among spectators with the learned potential PET-MAD (105 atoms): 1,641 s on 16 vCPUs (Intel Xeon).", "rev-vdW-DF2 search for a saddle and its ends in our DFT code, with the learned potential PET-MAD choosing the steps (105 atoms): 1,379 s on 16 vCPUs (Intel Xeon).", "r²SCAN+rVV10 single point on a slab in our DFT code, with a search for lower electronic states, 2 runs (99 to 105 atoms): 128 to 165 s each on 16 vCPUs (AMD EPYC).", "optB88-vdW single point on a slab in our DFT code, with a search for lower electronic states, 2 runs (99 to 105 atoms): 58 to 193 s each on 16 vCPUs (AMD EPYC, Intel Xeon).", "RPBE single point on a slab in our DFT code, with a search for lower electronic states, 2 runs (99 to 105 atoms): 36 to 72 s each on 16 vCPUs (AMD EPYC, Intel Xeon).", "rev-vdW-DF2 force constants of an adsorbate by finite differences in our DFT code (105 atoms): 964 s on 16 vCPUs (Intel Xeon)."]}